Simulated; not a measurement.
{"material": "amorphous Sb₂₁Se₆₀Te₁₉", "family": "infrared chalcogenide glasses", "design": {"base": "Se", "second": "Sb", "second_percent": 21, "third": "Te", "third_percent": 19, "fourth": null, "fourth_percent": 0}, "nominal_atomic_percent": {"Sb": 21.0, "Se": 60.0, "Te": 19.0}, "method": "One cell of this glass. A learned potential (a NEP) made a melt of about 100 atoms at 1400 K. The DFT code then cooled it on r²SCAN+rVV10's own forces, from 1200 to 300 K at 14 K/ps under 0.3 GPa, at Γ, with large-core PAW datasets, a cutoff of 300 eV, a smearing of 0.15 eV, steps of 10 fs and a loose convergence of the electrons. It then relaxed the atoms and the volume at 0 K, with its usual datasets. One cell's values scatter about the glass's. The load was chosen to bring six trial glasses near their measured densities when a learned potential cooled them. So fast a quench leaves more disorder than a real glass has, and the composition may really crystallise or unmix. The DFT code calculated the cells in r²SCAN+rVV10 at Γ, without spin. A cell counts as relaxed if no force is over 0.15 eV/Å. A learned potential proposes how the ions follow a strain or a field, and directions in which it slides are pinned. That can leave one cell's modulus a fifth too high. The moduli are Voigt's averages, an upper bound. Neighbours are counted within 0.4 Å of the sum of their covalent radii but not across four-membered rings, and their means are over the atoms. The mean bond length averages each kind of bond's median. The formation energy is from the elements' crystals, in the same build and at the same cutoff but on their own k-meshes, with no correction. The electrons' responses are plain r²SCAN's. ε∞ and the Born charges are by perturbation theory, on a shifted 2×2×2 mesh. The spectrum is the DFT code's, of independent electrons on a 2×2×2 mesh, with the empty bands raised by HSE06's shift. Tauc's line is fitted where α is 100,000 to 400,000 per cm. The index is at 1550 nm, from that spectrum alone. The index leaves out the defects' absorption, below the Tauc gap or under 0.25 eV in r²SCAN. From that cut up to the foot of the range of Tauc's fit, or to 0.2 eV above the cut if that is higher, ε₂ is capped by a curve of Tauc's form, (1 − cut/E)², which is scaled to meet the spectrum there, so that ε₂ falls to zero with no step. That shape is a choice. The cut, and the share of ε₂ that the cap keeps, are the whole glass's. A nearly gapless cell's index can be a fifth from the others'.", "check_against_measurements": "None of these values has been checked against measurements.", "atoms_in_the_cell": {"Sb": 22, "Se": 61, "Te": 19}, "density_g_per_cm3": 4.852, "youngs_modulus_gpa": null, "mean_coordination": 2.294, "mean_bond_length_angstrom": 2.59, "formation_energy_ev_per_atom": -0.049, "static_dielectric_constant": 17.518, "refractive_index": 3.067, "tauc_gap_ev": 1.337, "bulk_modulus_gpa": null, "shear_modulus_gpa": null, "electronic_dielectric_constant": 9.484, "hse06_gap_between_levels_at_gamma_ev": 1.523, "failures": [], "structure_relaxed_by_dft": {"cubic_cell_side_angstrom": 15.029, "positions_angstrom": {"Sb": [[12.442, 6.798, 13.322], [10.996, 12.539, 2.038], [6.726, 9.956, 11.438], [14.704, 1.596, 2.126], [2.541, 3.653, 6.813], [7.833, 2.754, 10.48], [6.127, 1.053, 2.947], [2.689, 6.689, 9.486], [9.035, 14.389, 8.427], [0.17, 13.794, 11.755], [0.986, 0.34, 8.045], [5.849, 13.884, 10.839], [14.184, 10.09, 0.151], [4.077, 2.105, 10.534], [6.512, 6.654, 7.396], [9.262, 0.823, 13.721], [6.698, 8.441, 4.118], [3.036, 14.685, 4.487], [12.853, 9.031, 3.671], [13.423, 6.405, 7.162], [2.883, 10.527, 9.95], [3.87, 10.898, 3.0]], "Se": [[0.153, 9.428, 2.455], [11.894, 6.624, 3.219], [10.5, 9.989, 12.417], [4.111, 5.213, 2.218], [14.693, 7.66, 14.166], [12.709, 4.256, 13.9], [9.107, 13.581, 5.954], [11.233, 12.742, 14.462], [3.358, 0.416, 6.967], [7.565, 5.052, 11.755], [5.093, 4.402, 9.656], [4.699, 8.913, 1.582], [7.242, 2.477, 4.856], [0.361, 13.006, 6.929], [1.36, 15.024, 13.839], [2.146, 14.323, 10.137], [9.828, 11.389, 6.414], [12.165, 0.87, 7.563], [8.027, 8.556, 6.394], [5.146, 3.735, 7.406], [14.809, 0.518, 4.539], [14.313, 13.331, 1.598], [7.228, 13.36, 14.053], [14.726, 13.213, 3.927], [11.315, 7.919, 7.047], [7.996, 5.875, 2.64], [8.108, 13.092, 11.886], [11.523, 5.07, 10.171], [9.973, 1.698, 7.688], [6.513, 14.998, 8.577], [6.266, 1.577, 12.181], [9.498, 14.771, 2.247], [3.704, 1.909, 3.304], [5.131, 10.314, 5.144], [5.118, 4.253, 0.321], [12.188, 2.427, 2.084], [8.727, 2.996, 0.044], [2.688, 3.271, 12.399], [5.616, 14.024, 4.481], [8.544, 4.975, 7.646], [8.894, 10.982, 2.61], [1.735, 3.059, 9.164], [0.597, 3.607, 3.546], [10.041, 1.824, 11.492], [11.733, 15.014, 14.167], [5.601, 11.423, 9.544], [11.065, 0.96, 3.538], [0.844, 8.529, 10.147], [5.537, 6.284, 5.011], [5.666, 12.54, 1.878], [13.055, 6.751, 10.76], [2.01, 6.165, 7.049], [4.165, 8.624, 8.64], [8.308, 8.803, 9.734], [5.226, 7.968, 12.158], [13.066, 1.287, 9.729], [9.518, 7.997, 11.593], [11.963, 4.384, 6.191], [14.511, 7.141, 4.89], [11.831, 9.767, 1.104], [0.766, 11.414, 12.194]], "Te": [[12.731, 10.638, 11.307], [12.168, 12.656, 9.528], [2.535, 7.117, 1.715], [15.009, 5.45, 1.863], [9.092, 3.611, 3.591], [3.494, 2.41, 14.654], [14.499, 9.502, 8.142], [13.748, 3.715, 9.83], [3.374, 9.723, 12.634], [1.699, 13.339, 0.616], [2.611, 11.833, 6.616], [0.122, 3.922, 14.568], [1.105, 9.51, 5.939], [12.311, 11.799, 6.879], [10.11, 6.474, 1.371], [9.346, 4.901, 13.541], [8.359, 9.668, 0.564], [6.028, 11.086, 14.772], [10.029, 6.005, 5.818]]}}, "notes_on_the_results": {"why_null": "Values of youngs_modulus_gpa, bulk_modulus_gpa and shear_modulus_gpa that aren't known to be sound are left out."}, "run_times": ["melt and quench on a learned NEP in LAMMPS, and an anneal on PET-MAD-S 1.6, of which only 4 hot melts are used here, 6 runs (98 to 102 atoms): 971 to 1,072 s each on 4 vCPUs (AMD EPYC).", "r²SCAN+rVV10 dynamics in the DFT code, for one of a quench's four stages, 16 runs (98 to 102 atoms): 191 to 343 s each on one H100.", "r²SCAN+rVV10 relaxation, 4 runs (98 to 102 atoms): 114 to 342 s each on 8 vCPUs (AMD EPYC).", "r²SCAN optical spectrum and HSE06 levels in the DFT code, 4 runs (98 to 102 atoms): 126 to 271 s each on 16 vCPUs (AMD EPYC, Intel Xeon).", "r²SCAN+rVV10 elastic constants in the DFT code, with the ions' moves proposed by the learned potential PET-MAD-S 1.6, 4 runs (98 to 102 atoms): 218 to 568 s each on 16 vCPUs (AMD EPYC, Intel Xeon).", "r²SCAN response to a field in the DFT code, 4 runs (98 to 102 atoms): 21 to 31 s each on one H100.", "r²SCAN+rVV10 force constants in the DFT code, along moves proposed by the learned potential PET-MAD-S 1.6, 4 runs (98 to 102 atoms): 134 to 197 s each on 16 vCPUs (AMD EPYC, Intel Xeon)."]}